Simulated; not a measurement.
{"formula": "Hg3NpSe2Cl6", "space_group": "C2/m", "property": "effective masses", "method": {"name": "r²SCAN+rVV10 without spin–orbit coupling or phonons, as the bare bands' conductivity masses, averaged over each edge's carriers at 300 K", "program": "The DFT code and BoltzTraP2 26.3.1"}, "notes": ["A carrier's mass is the harmonic mean over directions.", "The distance to the next band is the least at one k-point, among the states within 0.1 eV of the edge.", "A density-of-states mass is that of one band with both spins which would hold as many carriers.", "The moments are held in their order, which a real crystal may have lost at 300 K. Another order, even of nearly the same energy, can halve or double a heavy mass.", "In reality an actinide's 5f bands are much changed by spin–orbit coupling and by correlation, which are left out, so the figures for any edge that is made of them are only a rough guide.", "Coordinates of k are in the reciprocal axes of the conventional cell.", "The remaining notes are on the crystal's structure and ground state.", "A partly filled 5f shell has several states in r²SCAN, and a calculation can end in one that is up to 0.1 eV per atom above the lowest, with another gap and another ranking of the magnetic orders.", "The ground state's moments on neptunium are the spins alone, without the orbital moments that spin–orbit coupling brings. The real moments on neptunium, and their order, may be quite different, or they may vanish.", "r²SCAN puts the filled 5f levels of neptunium too high and the empty ones too low, so the real gap may be much wider than r²SCAN's, as it was by 1.5 to 2 eV in our tests of three dioxides.", "r²SCAN+rVV10 can choose the wrong magnetic order, or give one to a crystal that really has none."], "caution": "Some of these results are doubtful; see the notes after them.", "structure": {"cell": {"a": 15.424, "b": 7.552, "c": 6.471, "beta": 115.31}, "sites": [["Hg", "2a", 0, 0, 0], ["Hg", "4e", 0.25, 0.25, 0], ["Np", "2d", 0, 0.5, 0.5], ["Se", "4i", 0.1811, 0, 0.1458], ["Cl", "4i", 0.4056, 0, 0.0512], ["Cl", "8j", 0.1105, 0.2495, 0.4762]], "relaxed_in": "r²SCAN+rVV10", "starting_structure": "a calculated one from the Alexandria database"}, "values": {"electron_mass_mₑ": 6.1, "electron_masses_by_direction_mₑ": {"along b": 4.4, "at 3° from [10−1]": 4.6, "at 20° from the normal to the ab plane": 19}, "electron_density_of_states_mass_mₑ": 4.9, "effective_density_of_conduction_states_at_300_K_per_cm3": 2.7e+20, "conduction_bottom_at": "near k = (0, 0.35, 0)", "distance_to_the_next_conduction_band_of_its_spin_eV": 0.03, "distance_to_the_conduction_bottom_of_the_other_spin_eV": 0.13, "hole_mass_mₑ": 3.1, "hole_masses_by_direction_mₑ": {"at 2° from the normal to the bc plane": 2.1, "at 2° from c": 4.0, "along b": 4.1}, "hole_density_of_states_mass_mₑ": 3.3, "effective_density_of_valence_states_at_300_K_per_cm3": 1.5e+20, "valence_top_at": "zone-boundary point k = (0.5, 0.5, 0)", "distance_to_the_next_valence_band_of_its_spin_eV": 0.01, "distance_to_the_valence_top_of_the_other_spin_eV": 0.55}, "ground_state": {"method": "r²SCAN+rVV10", "program": "dft", "energy_above_hull_meV_per_atom": 37, "magnetic_order": "ferromagnetic", "kind_of_order_is_decided_in_this_method": false}, "notes_on_the_results": {"notes": ["HSE06 puts the conduction bottom at Γ, so the electrons' masses may differ from these.", "The gap of these bands, 1.62 eV, is well under HSE06's, 2.75, so their edges may be other states than the real ones, or have other shapes.", "The remaining notes are on the crystal's structure and ground state.", "The magnetic order is undecided, since the lowest states are too close to rank with confidence.", "The gap depends on the order: in r²SCAN+rVV10 and on the same k-points, another state, with opposed spins and no net moment, has a gap that is 0.07 eV wider."], "on_the_method": {"known_error": "We have no test on magnets or on bands as narrow as its electrons' and holes', whose masses depend strongly on the functional, and whose real carriers often hop as small polarons."}}, "run_times": {"this_property": ["r²SCAN+rVV10 single point with band energies, 6 runs (12 atoms, 128 k-points, spin-polarised): from 63 s (bands at 320 k-points) to 2.8 min (bands at 280 k-points) on 16 vCPUs, summing to 9.9 min.", "BoltzTraP2, band interpolation and Boltzmann transport (12 atoms, 9 bands, 552 irreducible k-points): 6 s on 4 vCPUs (Intel Xeon).", "Together these used 2.6 vCPU-hours."]}}